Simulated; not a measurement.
{"formula": "Tm2Co2Al", "space_group": "Immm", "property": "plasma frequency and Fermi velocity", "method": {"name": "r²SCAN", "program": "Our DFT code and BoltzTraP2 26.3.1", "known_error": "In our tests on 28 metals, its plasma frequencies missed the measured ones by 13% in the median and were mostly too high, most of all in the magnets Fe and FeSn, at 1.7 and 2.6 times the measured."}, "notes": ["BoltzTraP2 interpolated the bands from 2532 irreducible k-points. The sums over the Fermi surface are at 300 K, without spin–orbit coupling. The plasma frequency is Drude's, unscreened. All electrons are taken to have one mean free path λ, which isn't calculated. Correlations that make electrons heavier are left out.", "These are the figures of the magnetic order that is given, and can change much with that order.", "The remaining notes are on the crystal's structure and ground state.", "Tm is calculated as trivalent, with its 4f electrons held in the core, so their moment and levels are left out. Its PAW file is pslibrary's, regenerated with an added f projector that was set by agreement with VASP.", "r²SCAN puts the magnetic metals Cr, Fe and Co too low in energy beside many of their compounds, so one that has been made can seem unstable, most of all where that element is among its competing phases.", "r²SCAN can give a metal moments that are too large, or that the real one lacks, and can choose the wrong order."], "values": {"plasma_frequency_eV": 2.56, "rms_fermi_velocity_1e5_m_per_s": 2.51, "resistivity_times_mean_free_path_1e-16_ohm_m2": 20.5, "lowest_plasma_frequency_eV": 2.16, "highest_plasma_frequency_eV": 2.95, "resistivity_times_mean_free_path_along_best_axis_1e-16_ohm_m2": 16.7, "resistivity_times_mean_free_path_along_worst_axis_1e-16_ohm_m2": 25.0}, "structure": {"cell": {"a": 4.074, "b": 5.288, "c": 8.264}, "sites": [["Tm", "4i", 0, 0, 0.2944], ["Co", "4g", 0, 0.2854, 0], ["Al", "2b", 0, 0.5, 0.5]], "relaxed_in": "r²SCAN", "starting_structure": "a calculated one from the Open Quantum Materials Database"}, "ground_state": {"method": "r²SCAN", "program": "our DFT code", "energy_above_hull_meV_per_atom": 5, "magnetic_order_without_4f_moments": "antiferromagnetic"}, "notes_on_the_results": {"notes": ["The plasma frequency is 2.95 eV along a, 2.52 along c and 2.16 along b, with a root mean square of 2.56.", "The resistivity times λ is 16.7 × 10⁻¹⁶ Ω m² along a, 21.4 along c and 25.0 along b, with a harmonic mean of 20.5."]}, "run_times": {"this_property": ["Our DFT code, r²SCAN single point with band energies, 11 runs (10 atoms, 576 k-points, spin-polarised): from 23 s (bands at 320 k-points) to 60 s (bands at 413 k-points) on 16 vCPUs (AMD EPYC), summing to 7.7 min.", "BoltzTraP2, band interpolation and Boltzmann transport, 4 runs (10 atoms, 14 bands): from 5 s (111 irreducible k-points) to 33 s (2,532 irreducible k-points) on 4 vCPUs (Intel Xeon), summing to 52 s.", "Together these used 2.1 vCPU-hours."]}}